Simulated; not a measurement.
{"formula": "Hf10Ga6C", "space_group": "P-31m", "property": "optical response and colour of a metal", "method": {"name": "r²SCAN", "program": "dft", "known_error": "In our tests on 21 metals, its reflectance near 633 nm missed the measured one by 4 percentage points in the median, but by 19 to 28 in copper, TiN and AuAl₂, and in an earlier test by 38 in VN."}, "notes": ["The spectrum is that of independent particles, without local fields or spin–orbit coupling. The free electrons' damping isn't calculated, but taken as 0.1 eV. The transitions between bands are smeared by 0.1 eV, and their lifetimes, which would smooth peaks and dips, are left out.", "A reflectance is a flat surface's at normal incidence, and the colour is that of its mirror reflection in daylight. They and ε are means over polarisations. The film is free-standing and has that mean ε, and the sunlight is AM1.5G. The sphere is far smaller than the wavelength, and a value for a range is a mean over photon energy.", "The lowest plasmon is taken as the first energy at which ε₁ rises through zero with an ε₂ under 2, or under 5 if that zero is sharp. The strongest peak of energy loss can lie far higher. Over 8 eV ε₁ often grazes zero, so the plasmon can be many eV wide, and another zero could have counted. Its energy hasn't been tested against measurement."], "values": {"unscreened_plasma_energy_of_free_electrons_eV": 2.5, "least_unscreened_plasma_energy_over_polarisations_eV": 1.97, "polarisation_of_plasmon_and_onset": "along c", "lowest_plasmon_eV": 16.49, "interband_onset_eV": null, "reflectance_percent": {"450 nm": 42, "550 nm": 50, "633 nm": 49, "650 nm": 50}, "permittivity_at_633_nm": {"ε1": 2.8, "ε2": 18}, "interband_ε2": {"0.5 eV": 45, "0.75 eV": 43, "1 eV": 33, "1.25 eV": 23, "1.5 eV": 22, "2 eV": 18, "3 eV": 13, "5 eV": 8.3}, "colour_CIELAB": {"L*": 75, "a*": -1, "b*": 6, "C*": 6}, "sunlight_absorbed_by_an_opaque_piece_percent": 48, "daylight_through_a_10_nm_film_percent": 27, "width_of_hyperbolic_range_eV": 0.0, "absorption_of_a_small_sphere_in_water_um2_per_um3": {"400 to 700 nm": 16, "700 to 1350 nm": 5.7}, "mean_interband_ε2_from_800_to_2500_nm": 33}, "structure": {"cell": {"a": 7.965, "c": 5.689}, "sites": [["Hf", "2c", "1/3", "2/3", 0], ["Hf", "2d", "1/3", "2/3", 0.5], ["Hf", "6k", 0.2344, 0, 0.2391], ["Ga", "6k", 0.3974, 0, 0.7469], ["C", "1a", 0, 0, 0]], "relaxed_in": "r²SCAN", "starting_structure": "a guess, made by putting other elements into another crystal's structure, and relaxing or resizing it with learned potentials"}, "ground_state": {"method": "r²SCAN", "program": "dft", "energy_above_hull_meV_per_atom": 0, "magnetic_order": "none"}, "notes_on_the_results": {"notes": ["The free electrons' plasma energy is 2.50 eV (2.0 across c and 3.3 along c). The plasmon is given for light polarised along c, where the crystal conducts best. That polarisation's ε₁ first rises through zero at 1.25 eV, but with an ε₂ of 17 that is too damped to count as a plasmon. The lowest zero that is sharp, or has little loss, is the plasmon at 16.49 eV.", "Up to 8 eV, the mean ε₂ of the transitions between bands has a local peak of 11 at 6.6 eV. For light polarised along c, the ε₂ of the transitions between bands is already over 1 at 0.3 eV, the lowest energy that is looked at, so no onset is given. A clear window, in which it stays under 1 just above the plasmon, is looked for only where the plasmon lies under 5 eV.", "At 633 nm, depending on the polarisation, it reflects 48% across c and 52% along c, a contrast of 4 points.", "The absorption of a small sphere of it in water has no strong, clear peak between 0.5 and 5 eV, but rises to 40 μm² per μm³ by 5 eV. The sphere's plasmon needs ε₁ near −3.5 and a small ε₂.", "From 0.3 eV, the lowest energy that is looked at, to 1.25 eV, ε₁ is negative for one polarisation and positive for another, and that is the widest of several such stretches. But to count as hyperbolic it has to be larger in size than ε₂ in both, and no such range is 0.05 eV wide. Within that stretch it comes nearest at 0.56 eV, where ε is 23 + 48i across c and −29 + 48i along c."]}, "run_times": {"this_property": ["r²SCAN single point with independent-particle optics (17 atoms, 288 k-points, 314 bands, k·p interpolation between the k-points): 92 s on 16 vCPUs (AMD EPYC)."]}}